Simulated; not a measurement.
{"material": "K(110) on Ti-ended Ti₅Si₃(10−11) (Mn₅Si₃ structure)", "family": "metal films on silicides and a germanide", "design": {"metal": "K(110)", "substrate": "Ti5Si3(10-11):Ti"}, "interface": "K(110) on Ti-ended Ti₅Si₃(10−11) (Mn₅Si₃ structure)", "metal_structure": "bcc", "model": "A clean film on a clean face, at 0 K. It is strained to a common cell with at least six of its atoms to a layer, and never to a smaller one or a multiple of that, even where the two lattices match, so it usually meets the face at many different sites. The work of adhesion is the work to part them, or twice the metal's surface energy if that is less. The contact angle follows from it by the Young–Dupré equation.", "method": "r²SCAN+rVV10 with PAW at 450 eV, in the DFT code. The learned potential PET-MAD searched for the face's reconstruction and the film's placing, and DFT relaxed the lowest that it found, with the ceramic's lower half held and the film's outer layers rigid. There is no dipole correction. Each material's crystal and surface energy, and an insulator's band edges, were calculated once beforehand, and aren't among this design's timed runs.", "check_against_measurements": {"summary": "No measurement of wetting was found for these crystals, so the values are unchecked. On insulating oxides and halides, the same method's changes were 0.73 J/m² off, against 0.84 for predicting none.", "properties": {}}, "warnings": ["This face's ending names its highest atoms, or an ionic crystal's highest cation, which needn't make up its whole outer plane.", "To fit the cell, the film is strained by over 7% in one direction, far more than a thick film would hold. The work to part is that strained film's, while the metal's surface energy, which sets the contact angle and caps the work of adhesion, is the unstrained one."], "caution": "Some of these results are doubtful; see the notes after them.", "work_of_adhesion_J_per_m2": 0.26, "work_to_part_J_per_m2": 0.92, "work_to_part_before_sides_relax_J_per_m2": 1.01, "work_to_part_by_PET_MAD_J_per_m2": 0.69, "given_back_as_sides_relax_J_per_m2": {"film": 0.08, "ceramic": 0.01}, "contact_angle_degrees": 0, "metal_surface_energy_J_per_m2": 0.13, "ceramic_surface_energy_mean_of_both_faces_J_per_m2": 2.6, "first_layer_above_highest_ceramic_atom_angstrom": 2.31, "first_layer_to_nearest_ceramic_atom": {"K–Ti": {"least_angstrom": 3.42, "mean_angstrom": 3.52, "film_atoms": 6, "film_atoms_near_the_least": 6, "near_means_within_angstrom": 0.35}, "K–Si": {"least_angstrom": 3.34, "mean_angstrom": 3.5, "film_atoms": 6, "film_atoms_near_the_least": 5, "near_means_within_angstrom": 0.35}}, "in_the_top_angstrom_of_a_cell_of_the_bare_face": "5 Ti and 2 Si", "area_angstrom2": 122.1, "film_principal_strains": [0.0836, -0.0554], "angle_as_laid_between_film_shortest_in_plane_bond_and_face_shortest_repeat_degrees": 36.4, "k_mesh": [3, 2, 1], "crystals": ["Ti₅Si₃ is indexed in P63/mcm, with a = 7.432 Å, c = 5.100 Å, as DFT relaxed it. It started from the Crystallography Open Database's entry 1541130, which PET-MAD relaxed first."], "structure_relaxed_by_PET_MAD": {"cell_angstrom": [[5.95, 6.771, 0.0], [-12.077, 6.771, 0.0], [0.0, 0.0, 35.846]], "elements": ["Ti", "Ti", "Ti", "Ti", "Si", "Si", "Ti", "Ti", "Ti", "Ti", "Si", "Si", "Ti", "Ti", "Si", "Si", "Ti", "Ti", "Ti", "Ti", "Si", "Si", "Ti", "Ti", "Ti", "Ti", "Si", "Si", "Ti", "Ti", "Si", "Si", "Ti", "Ti", "Ti", "Ti", "Si", "Si", "Ti", "Ti", "Ti", "Ti", "Si", "Si", "Ti", "Ti", "Si", "Si", "Ti", "Ti", "Ti", "Ti", "Si", "Si", "Ti", "Ti", "Ti", "Ti", "Si", "Si", "Ti", "Ti", "Si", "Si", "Ti", "Ti", "Ti", "Ti", "Si", "Si", "Ti", "Ti", "Ti", "Ti", "Si", "Si", "Ti", "Ti", "Si", "Si", "Ti", "Ti", "Ti", "Ti", "Si", "Si", "Ti", "Ti", "Ti", "Ti", "Si", "Si", "Ti", "Ti", "Si", "Si", "K", "K", "K", "K", "K", "K", "K", "K", "K", "K", "K", "K", "K", "K", "K", "K", "K", "K", "K", "K", "K", "K", "K", "K"], "positions_angstrom": [[-6.723, 4.129, 16.598], [2.315, 4.129, 16.586], [-1.869, 4.008, 16.375], [-4.922, 10.774, 16.343], [-6.866, 6.657, 16.334], [2.148, 6.658, 16.332], [-4.293, 6.271, 16.232], [4.717, 6.265, 16.223], [-2.814, 8.91, 15.682], [0.247, 2.15, 15.673], [-10.763, 6.525, 15.907], [-1.742, 6.52, 15.923], [0.208, 8.299, 15.645], [-8.804, 8.295, 15.639], [-4.353, 3.719, 15.53], [-7.412, 10.485, 15.514], [-8.768, 5.216, 14.844], [0.247, 5.21, 14.85], [-2.73, 1.791, 14.825], [-5.794, 8.557, 14.818], [-1.184, 10.084, 14.207], [1.885, 3.313, 14.202], [-5.749, 5.536, 14.212], [3.265, 5.538, 14.208], [-2.722, 4.861, 13.878], [-5.789, 11.638, 13.868], [-0.782, 0.505, 13.832], [-3.843, 7.271, 13.835], [-1.245, 7.589, 13.534], [-10.257, 7.592, 13.527], [1.328, 7.176, 13.45], [-7.684, 7.177, 13.446], [-3.545, 9.629, 12.863], [-0.476, 2.858, 12.854], [-4.924, 2.87, 12.862], [-7.986, 9.64, 12.853], [-3.845, 12.105, 12.274], [-0.782, 5.334, 12.277], [-7.2, 4.927, 12.161], [1.813, 4.928, 12.16], [3.27, 7.61, 11.833], [-5.742, 7.608, 11.833], [-4.618, 5.195, 11.852], [4.395, 5.196, 11.849], [-2.7, 6.944, 11.507], [-11.714, 6.945, 11.505], [-1.312, 9.172, 11.442], [1.752, 2.402, 11.436], [-2.664, 3.892, 10.842], [-5.728, 10.663, 10.842], [0.312, 7.279, 10.842], [-8.702, 7.279, 10.842], [-1.046, 1.991, 10.234], [-4.109, 8.762, 10.234], [-2.729, 11.002, 10.189], [0.335, 4.232, 10.189], [-5.611, 3.558, 9.853], [-8.675, 10.329, 9.853], [-6.757, 5.976, 9.799], [2.257, 5.976, 9.799], [-4.151, 6.239, 9.484], [4.862, 6.239, 9.484], [-4.619, 12.629, 9.426], [-1.555, 5.858, 9.426], [2.596, 8.317, 8.8], [-6.418, 8.317, 8.8], [-1.872, 8.34, 8.846], [1.192, 1.57, 8.846], [-3.726, 3.977, 8.15], [-6.789, 10.748, 8.15], [-4.187, 10.36, 8.166], [-1.124, 3.589, 8.166], [-8.678, 6.296, 7.784], [0.336, 6.296, 7.784], [-1.553, 10.703, 7.892], [1.511, 3.932, 7.892], [-5.612, 5.69, 7.456], [3.402, 5.69, 7.456], [-1.098, 1.095, 7.441], [-4.162, 7.866, 7.441], [0.352, 9.311, 6.953], [-8.661, 9.311, 6.953], [-5.584, 12.683, 6.923], [-2.52, 5.912, 6.923], [1.961, 7.46, 6.247], [-7.053, 7.46, 6.247], [-2.552, 2.793, 6.05], [-5.615, 9.564, 6.05], [-2.42, 9.091, 6.084], [0.644, 2.32, 6.084], [-3.617, 11.328, 5.814], [-0.553, 4.557, 5.814], [-7.057, 4.899, 5.5], [1.957, 4.899, 5.5], [-4.392, 4.437, 5.65], [-7.456, 11.208, 5.65], [-6.21, 14.857, 19.056], [-3.058, 12.412, 18.931], [-10.278, 16.191, 18.884], [-5.94, 19.094, 19.0], [-1.177, 16.171, 18.872], [-9.113, 21.577, 19.118], [-8.239, 17.549, 22.863], [-4.11, 15.381, 22.973], [-0.218, 12.765, 22.567], [-12.07, 14.727, 23.028], [-8.079, 12.599, 22.552], [-4.183, 10.141, 22.975], [-8.166, 14.917, 26.597], [-4.14, 12.66, 26.597], [-12.192, 17.174, 26.597], [-5.191, 18.302, 26.597], [-1.165, 16.045, 26.597], [-9.217, 20.559, 26.597], [-8.692, 17.738, 30.346], [-4.666, 15.481, 30.346], [-0.64, 13.224, 30.346], [-11.666, 14.353, 30.346], [-7.641, 12.096, 30.346], [-3.615, 9.839, 30.346]]}, "structure_relaxed_by_DFT": {"cell_angstrom": [[5.95, 6.771, 0.0], [-12.077, 6.771, 0.0], [0.0, 0.0, 35.846]], "elements": ["Ti", "Ti", "Ti", "Ti", "Si", "Si", "Ti", "Ti", "Ti", "Ti", "Si", "Si", "Ti", "Ti", "Si", "Si", "Ti", "Ti", "Ti", "Ti", "Si", "Si", "Ti", "Ti", "Ti", "Ti", "Si", "Si", "Ti", "Ti", "Si", "Si", "Ti", "Ti", "Ti", "Ti", "Si", "Si", "Ti", "Ti", "Ti", "Ti", "Si", "Si", "Ti", "Ti", "Si", "Si", "Ti", "Ti", "Ti", "Ti", "Si", "Si", "Ti", "Ti", "Ti", "Ti", "Si", "Si", "Ti", "Ti", "Si", "Si", "Ti", "Ti", "Ti", "Ti", "Si", "Si", "Ti", "Ti", "Ti", "Ti", "Si", "Si", "Ti", "Ti", "Si", "Si", "Ti", "Ti", "Ti", "Ti", "Si", "Si", "Ti", "Ti", "Ti", "Ti", "Si", "Si", "Ti", "Ti", "Si", "Si", "K", "K", "K", "K", "K", "K", "K", "K", "K", "K", "K", "K", "K", "K", "K", "K", "K", "K", "K", "K", "K", "K", "K", "K"], "positions_angstrom": [[-6.664, 4.103, 16.545], [2.362, 4.1, 16.542], [-1.837, 3.993, 16.295], [-4.897, 10.762, 16.285], [-6.902, 6.628, 16.304], [2.116, 6.628, 16.302], [-4.299, 6.274, 16.217], [4.716, 6.269, 16.215], [-2.809, 8.882, 15.705], [0.254, 2.115, 15.697], [-10.759, 6.512, 15.933], [-1.74, 6.512, 15.947], [0.215, 8.31, 15.608], [-8.799, 8.311, 15.604], [-4.323, 3.72, 15.512], [-7.382, 10.488, 15.506], [-8.783, 5.215, 14.832], [0.231, 5.214, 14.837], [-2.745, 1.771, 14.792], [-5.809, 8.539, 14.79], [-1.23, 10.075, 14.169], [1.836, 3.306, 14.166], [-5.761, 5.524, 14.2], [3.254, 5.525, 14.199], [-2.736, 4.874, 13.827], [-5.801, 11.646, 13.821], [-0.784, 0.501, 13.833], [-3.848, 7.271, 13.834], [-1.256, 7.577, 13.531], [-10.269, 7.579, 13.526], [1.319, 7.172, 13.439], [-7.694, 7.172, 13.436], [-3.572, 9.627, 12.848], [-0.506, 2.856, 12.846], [-4.939, 2.866, 12.86], [-8.002, 9.637, 12.858], [-3.844, 12.106, 12.265], [-0.78, 5.335, 12.267], [-7.211, 4.924, 12.149], [1.803, 4.925, 12.149], [3.274, 7.605, 11.838], [-5.738, 7.605, 11.837], [-4.624, 5.188, 11.846], [4.388, 5.188, 11.844], [-2.709, 6.941, 11.502], [-11.723, 6.941, 11.5], [-1.311, 9.17, 11.447], [1.753, 2.4, 11.445], [-2.664, 3.892, 10.842], [-5.728, 10.663, 10.842], [0.312, 7.279, 10.842], [-8.702, 7.279, 10.842], [-1.046, 1.991, 10.234], [-4.109, 8.762, 10.234], [-2.729, 11.002, 10.189], [0.335, 4.232, 10.189], [-5.611, 3.558, 9.853], [-8.675, 10.329, 9.853], [-6.757, 5.976, 9.799], [2.257, 5.976, 9.799], [-4.151, 6.239, 9.484], [4.862, 6.239, 9.484], [-4.619, 12.629, 9.426], [-1.555, 5.858, 9.426], [2.596, 8.317, 8.8], [-6.418, 8.317, 8.8], [-1.872, 8.34, 8.846], [1.192, 1.57, 8.846], [-3.726, 3.977, 8.15], [-6.789, 10.748, 8.15], [-4.187, 10.36, 8.166], [-1.124, 3.589, 8.166], [-8.678, 6.296, 7.784], [0.336, 6.296, 7.784], [-1.553, 10.703, 7.892], [1.511, 3.932, 7.892], [-5.612, 5.69, 7.456], [3.402, 5.69, 7.456], [-1.098, 1.095, 7.441], [-4.162, 7.866, 7.441], [0.352, 9.311, 6.953], [-8.661, 9.311, 6.953], [-5.584, 12.683, 6.923], [-2.52, 5.912, 6.923], [1.961, 7.46, 6.247], [-7.053, 7.46, 6.247], [-2.552, 2.793, 6.05], [-5.615, 9.564, 6.05], [-2.42, 9.091, 6.084], [0.644, 2.32, 6.084], [-3.617, 11.328, 5.814], [-0.553, 4.557, 5.814], [-7.057, 4.899, 5.5], [1.957, 4.899, 5.5], [-4.392, 4.437, 5.65], [-7.456, 11.208, 5.65], [-6.002, 14.904, 19.036], [-3.01, 12.451, 18.79], [-10.123, 16.045, 18.719], [-5.965, 19.168, 18.817], [-1.06, 16.0, 18.714], [-8.975, 21.606, 19.085], [-8.222, 17.546, 22.773], [-4.105, 15.332, 22.946], [-0.174, 12.797, 22.501], [-12.054, 14.73, 22.987], [-8.084, 12.501, 22.358], [-4.153, 10.21, 22.899], [-8.167, 14.939, 26.56], [-4.141, 12.682, 26.56], [-12.193, 17.196, 26.56], [-5.192, 18.324, 26.56], [-1.166, 16.067, 26.56], [-9.218, 20.581, 26.56], [-8.692, 17.76, 30.309], [-4.667, 15.503, 30.309], [-0.641, 13.246, 30.309], [-11.667, 14.374, 30.309], [-7.642, 12.118, 30.309], [-3.616, 9.861, 30.309]]}, "work_of_adhesion_is_capped": "The calculated work to part is larger than the metal's own work of cohesion, so the work of adhesion is the latter. The work to part is the interface's, and a margin of under about 0.1 J/m² doesn't settle which would break first.", "notes_on_the_results": {"warnings": ["The first layer's atoms have moved sideways against one another by 1.3 Å in rms, so that layer has turned or rearranged under the rest of the film, and the results are for that structure. In PET-MAD this placing takes 0.69 J/m² to part, against a median of 0.68 for all 16."]}, "run_times": ["search of a film's placings with PET-MAD (120 atoms): 147 s on 16 vCPUs (AMD EPYC).", "r²SCAN+rVV10 relaxation of a slab, 5 runs (24 to 120 atoms): 44 to 555 s each on 16 vCPUs (AMD EPYC, Intel Xeon)."]}